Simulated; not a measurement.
{"formula": "Sm3FeAlS7", "space_group": "P6_3", "property": "relaxed structure and formation energy", "method": {"name": "r²SCAN", "program": "our DFT code", "known_error": "On compounds of trivalent lanthanides with 4f in the core in our tests, it missed measured volumes by 1.5% and five formation enthalpies by 0.1 eV per atom on average. Its competing phases and elements may have used any of our builds. Put on one zero, their energies agreed within 0.13 meV per atom in nine of ten, but about one magnetic run in fifty ended in another state."}, "notes": ["A learned potential took the relaxation's first steps, and DFT finished it. No distortion of lower symmetry was looked for, except any that an order of spins or orbitals brings, so the crystal may be unstable against one.", "The hull is built from a list of measured and predicted phases of these elements, in the same method. Most of those were relaxed by a learned potential and then loosely by DFT, which in a few left the potential's cell as it was.", "A label such as S1 counts that element's sites, in the structure's order.", "Our list of phases has no other structure of this formula, so none was compared.", "Sm is calculated as trivalent, with its 4f electrons held in the core, so their moment and levels are left out. Its PAW file is pslibrary's, regenerated with an added f projector that was set by agreement with VASP.", "Holding 4f in the core leaves false steps in formation energy from one lanthanide to the next. The energy above the hull mostly cancels these steps. A frozen 4f shell overstates the lanthanides' contraction. In our r²SCAN tests against measured cells, insulators' volumes were typically 2% too large with Pr or Nd and 1 to 2% too small with Dy to Tm, against 0.5% too large with Y, La or Lu. Sm's empty 4f level may really lie below the conduction band, and narrow the gap.", "r²SCAN can choose the wrong magnetic order, or give one to a crystal that really has none."], "caution": "Some of these results are doubtful; see the notes after them.", "values": {"formation_energy_eV_per_atom": -1.87, "energy_above_hull_meV_per_atom": 3, "band_gap_eV": 0.73, "gap_is_direct": false, "least_direct_gap_eV": 0.91, "density_g_per_cm3": 4.92, "volume_Å3_per_atom": 21.34, "magnetic_order_without_4f_moments": "antiferromagnetic", "kind_of_order_is_decided_in_this_method": true, "net_moment_without_4f_moments_μB_per_formula_unit": 0.0, "dimensions_of_bonding": 3, "is_polar": true, "nearest_neighbours_Å": {"Al–S": 2.23, "Fe–S": 2.49, "Sm–S": 2.81}, "neighbours": {"Sm": "7 S at 2.81 to 3.04 Å [1 more S at 3.78 Å]", "Fe": "6 S (3 at 2.49 and 3 at 2.56 Å) [FeS₆ octahedron, angles 85 to 93°]", "Al": "4 S (1 at 2.23 and 3 at 2.24 Å) [AlS₄ tetrahedron, angles 104 to 114°]", "S1": "1 Al at 2.23 Å and 3 Sm at 2.82 Å", "S2": "1 Al at 2.24 Å and 3 Sm (1 at 2.81, 1 at 2.89 and 1 at 3.04 Å)", "S3": "2 Fe at 2.49 and 2.56 Å (75° apart) and 3 Sm (1 at 2.82, 1 at 2.86 and 1 at 2.89 Å)"}, "shortest_distances_of_other_pairs_Å": {"Fe–Fe": 3.08, "Sm–Fe": 3.4, "Sm–Al": 3.6}, "lowest_mixture_of_other_formulas": [{"formula": "Sm3AlS6", "space_group": "Cmc2_1", "share_of_atoms": 0.833, "formation_energy_eV_per_atom": -2.139, "structure_is_from": "Alexandria"}, {"formula": "FeS", "space_group": "P4/nmm", "share_of_atoms": 0.167, "formation_energy_eV_per_atom": -0.55, "structure_is_from": "the Materials Project"}], "energy_above_that_mixture_meV_per_atom": 3}, "structure": {"cell": {"a": 9.79, "c": 6.169}, "sites": [["Sm", "6c", 0.1528, 0.377, 0], ["Fe", "2a", 0, 0, 0.3202], ["Al", "2b", "1/3", "2/3", 0.4231], ["S", "2b", "1/3", "2/3", 0.784], ["S", "6c", 0.0935, 0.5714, 0.2738], ["S", "6c", 0.0985, 0.2347, 0.5797]], "relaxed_in": "r²SCAN", "before_relaxation": {"source": "a calculated one from the Materials Project", "space_group": "P6_3", "cell": {"a": 9.793, "c": 6.237}, "sites": [["Sm", "6c", 0.1493, 0.3763, 0], ["Fe", "2a", 0, 0, 0.3263], ["Al", "2b", "1/3", "2/3", 0.4252], ["S", "2b", "1/3", "2/3", 0.785], ["S", "6c", 0.0939, 0.5746, 0.2736], ["S", "6c", 0.095, 0.2304, 0.5885]]}}, "notes_on_the_results": {"notes": ["Through its 7 S, Sm shares a face with 1 Fe, edges with 4 Sm, 1 Fe and 1 Al, and corners with 6 Sm, 1 Fe and 2 Al. Through its 6 S, Fe shares faces with 3 Sm and 2 Fe, edges with 3 Sm, and corners with 3 Sm. Through its 4 S, Al shares edges with 3 Sm, and corners with 6 Sm.", "The formation energy is relative to rhombohedral Sm, ferromagnetic bcc Fe, fcc Al and orthorhombic S₈.", "The relaxed crystal is itself among the listed phases, one from the Materials Project, and the Materials Project or the COD lists a sample in its space group.", "A distortion to a lower symmetry strains the crystal by up to 0.5% and shifts atoms by up to 0.04 Å, which is averaged out in the structure that is given. Before that averaging, Fe has 6 S at 2.47 to 2.57 Å.", "The band gap is indirect, from M to L. The least direct gap lies at M.", "Without a U, the gap in r²SCAN of a compound with moments on an open d shell can be several times too narrow."]}, "run_times": {"relaxation_and_ground_state": ["The learned potential PET-OMat, first guess at the structure, which DFT may not use (24 atoms): 13 s on 4 vCPUs (AMD EPYC).", "Our DFT code, r²SCAN single point (24 atoms, 36 k-points, spin-polarised): 76 s on 4 vCPUs (AMD EPYC).", "Our DFT code, r²SCAN single point, 9 runs (spin-polarised): from 26 s (24 atoms, 45 k-points, light settings) to 20 min (48 atoms, 56 k-points, light settings) on 16 vCPUs (AMD EPYC), summing to 31 min.", "Our DFT code, r²SCAN relaxation (24 atoms, 96 k-points, spin-polarised, 10 steps): 8.1 min on 16 vCPUs (AMD EPYC).", "Our DFT code, r²SCAN single point, 17 runs: from 10 s (24 atoms, 112 k-points, light settings) to 4.3 min (48 atoms, 64 k-points, spin-polarised, light settings) on 16 vCPUs (AMD EPYC), summing to 19 min.", "Our DFT code, r²SCAN relaxation, 5 runs (spin-polarised): from 78 s (48 atoms, 24 k-points, 5 steps) to 3.2 min (24 atoms, 80 k-points, 9 steps) on 16 vCPUs (AMD EPYC), summing to 10 min.", "Our DFT code, r²SCAN single point with band energies, 2 runs (24 atoms, 80 k-points, spin-polarised): 91 s (bands at 45 k-points) and 2.5 min (bands at 155 k-points) on 16 vCPUs (AMD EPYC).", "Together these used 19 vCPU-hours."]}}